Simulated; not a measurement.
{"formula": "NbCrFe", "space_group": "Amm2", "property": "magnetocrystalline anisotropy and orbital moments", "method": {"name": "r²SCAN with spin–orbit coupling, in the projected form, by second variation, summed by tetrahedra, without the spins' canting", "program": "dft", "known_error": "On 20 ferromagnetic metals in our tests, given their measured structures and orders, it had the measured easy direction for 16 and the anisotropy constant within a factor of two for 10, but another order can reverse its sign. r²SCAN has no unique form for spins that can tilt. On 60 random magnets with small cells, in the DFT code but with smearing, older PAW data and coarser k-meshes, the spin–orbit part in its multicollinear form, which we trust less, differed from the projected form's by a median of 21%, and had the other sign for 6."}, "notes": ["The anisotropy is for 0 K, and includes the dipolar energy. We haven't tested the orbital moments against measurements.", "The remaining notes are on the crystal's structure and ground state.", "r²SCAN puts the magnetic metals Cr, Fe and Co too low in energy beside many of their compounds, so one that has been made can seem unstable, most of all where that element is among its competing phases.", "r²SCAN can give a metal moments that are too large, or that the real one lacks, and can choose the wrong order."], "structure": {"cell": {"a": 7.969, "b": 4.824, "c": 8.558}, "sites": [["Nb", "4c", 0.1879, 0, 0], ["Nb", "4c", 0.3078, 0, 0.3323], ["Cr", "4c", 0.2517, 0, 0.6664], ["Cr", "4d", 0, 0.2485, 0.2474], ["Fe", "2a", 0, 0, 0.4949], ["Fe", "2b", 0.5, 0, 0.8357], ["Fe", "4e", 0.5, 0.2468, 0.0815]], "relaxed_in": "r²SCAN", "starting_structure": "a calculated one from the Materials Project"}, "values": {"anisotropy_constant_MJ_per_m3": 0.23, "anisotropy_energy_meV_per_magnetic_atom": 0.029, "easy_axis": "b", "hard_axis": "c", "direction_is_clear_of_the_k_point_error": true, "spin_magnetisation_T": 0.12, "orbital_moments_μB": {"spins along b": {"Nb1": 0.011, "Nb2": -0.001, "Cr1": -0.019, "Cr2": -0.018, "Fe1": 0.038, "Fe2": 0.053, "Fe3": 0.048}, "spins along a": {"Nb1": 0.004, "Nb2": 0.003, "Cr1": -0.027, "Cr2": -0.011, "Fe1": 0.036, "Fe2": 0.045, "Fe3": 0.045}}}, "ground_state": {"method": "r²SCAN", "program": "dft", "energy_above_hull_meV_per_atom": 101, "magnetic_order": "ferrimagnetic"}, "notes_on_the_results": {"notes": ["In the calculated order, spins are parallel out to 2.42 Å, and opposed in all of the Cr1–Fe3 pairs at 2.44 Å and in none of the Fe3–Fe3 pairs at 2.44 Å. An element's sites are numbered as they come in the structure. The real crystal's pattern can be another.", "Spin–orbit coupling is added to the collinear state by second variation. In r²SCAN the spin moments within atomic spheres are Nb1 0.05, Nb2 0.07, Cr1 −0.95, Cr2 −0.52, Fe1 −2.46, Fe2 2.47, Fe3 2.37 μB. The magnetic atoms are taken to be those of Cr1, Cr2, Fe1, Fe2 and Fe3.", "The easiest direction is b. Spins along a cost 0.0290 meV per magnetic atom more, and along c, the hardest, 0.0462. The barrier between the first two is K = 0.226 MJ/m³, to within about 0.046 from the k-points and how they are summed.", "In meV per magnetic atom, the energy along a less that along b is made of −0.018 from spin–orbit coupling in second variation with smearing, −0.003 from removing the smearing and +0.049 from the dipolar fields between the atoms (without a sample's shape). Half the change in each element's spin–orbit energy is Nb +0.005, Cr +0.006, Fe −0.026. That splits what two elements cause together equally between them, and would add up to the first part if second order were exact.", "Orbital moments are means over a site's atoms, projected on orthogonalised (Löwdin) atomic orbitals, in second variation, and positive where parallel to the atom's spin.", "The anisotropy field 2|K|/M would be 4.7 T and the hardness 4.41, but no field, magnetic hardness or energy product is given as a value where μ₀M is under 0.2 T.", "The dipolar part is summed over the spin density of the run without spin–orbit coupling. It leaves out each atom's field on itself, taking an atom to be all the points that lie nearest to it. With touching spheres as the atoms, it would be +0.050 meV per magnetic atom, in place of +0.049.", "In its projected form, r²SCAN sees the spin density only along the direction that is being tested, so a tilt of the spins away from that direction has no exchange field. Symmetry lets the spins cant when they lie along some of these directions. The projected form leaves out the energy of that canting, which can exceed the whole anisotropy, and reverse its sign.", "The finest k-mesh has 2,048 points. The directions' energies are summed on it by tetrahedra, which have no smearing but converge more slowly with the k-mesh. The density, the spin and orbital moments and the elements' shares have a Gaussian smearing of 0.1 eV. The PAW data and the cutoff, of 561 eV, are the defaults of the DFT code."]}, "run_times": {"this_property": ["r²SCAN single point (12 atoms, 256 k-points, spin-polarised): 95 s on 4 vCPUs (Intel Xeon).", "NumPy and SciPy, dipolar sum over the spin density: 9 s on 4 vCPUs (Intel Xeon).", "r²SCAN single point with force-theorem magnetic anisotropy, continued from the converged state (12 atoms, 256 k-points, 2,048-point k-mesh for the non-self-consistent bands, spin-polarised): 13 min on 4 vCPUs (Intel Xeon).", "Together these used 58 vCPU-minutes."]}}